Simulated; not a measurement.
{"formula": "SrPt5Au7", "space_group": "Imm2", "property": "Mössbauer parameters", "of": {"nucleus": "197Au"}, "method": {"name": "r²SCAN", "program": "dft", "known_error": "Those of linear gold(I) were 11 to 38% too small, and those of square-planar gold(III) up to 1.9 mm/s off, most of all where the measured one is near zero."}, "notes": ["Spin–orbit coupling is left out, which can move the gradients at and beside Pt and Au. In our tests it moved some heavy elements' by next to nothing, and Bi's in Bi₂Se₃ by over half."], "structure": {"cell": {"a": 5.491, "b": 9.327, "c": 9.311}, "sites": [["Sr", "2a", 0, 0, 0], ["Pt", "2b", 0, 0.5, 0.2627], ["Pt", "8e", 0.2501, 0.2478, 0.7525], ["Au", "2a", 0, 0, 0.3393], ["Au", "2a", 0, 0, 0.6662], ["Au", "2b", 0, 0.5, 0.7281], ["Au", "4d", 0, 0.2889, 0.5016], ["Au", "4d", 0, 0.343, 0.0013]], "relaxed_in": "r²SCAN", "starting_structure": "a calculated one from the Alexandria database"}, "values": {"sites": {"Au1": {"isomer_shift_mm_per_s": null, "quadrupole_splitting_mm_per_s": 2.06, "Vzz_1e21_V_per_m2": 18.1, "asymmetry": 0.68, "Vzz_axis": "along c (along its bonds to Au and Sr)"}, "Au2": {"isomer_shift_mm_per_s": null, "quadrupole_splitting_mm_per_s": 2.04, "Vzz_1e21_V_per_m2": 18.9, "asymmetry": 0.3, "Vzz_axis": "along c (along its bonds to Au and Sr)"}, "Au3": {"isomer_shift_mm_per_s": null, "quadrupole_splitting_mm_per_s": -2.44, "Vzz_1e21_V_per_m2": -23.0, "asymmetry": 0.04, "Vzz_axis": "along b"}, "Au4": {"isomer_shift_mm_per_s": null, "quadrupole_splitting_mm_per_s": -2.52, "Vzz_1e21_V_per_m2": -23.6, "asymmetry": 0.2, "Vzz_axis": "along c"}, "Au5": {"isomer_shift_mm_per_s": null, "quadrupole_splitting_mm_per_s": -1.94, "Vzz_1e21_V_per_m2": -17.6, "asymmetry": 0.5, "Vzz_axis": "at 32° to its shortest bond (to Pt)"}}}, "ground_state": {"method": "r²SCAN", "program": "dft", "energy_above_hull_meV_per_atom": 39, "magnetic_order": "none"}, "notes_on_the_results": {"notes": ["The parameters are for atoms at rest. Velocities are for the γ ray of 77.3 keV. The splitting has the sign of eQVzz, for the ground level's tabulated quadrupole moment Q of +547 mb (Stone, IAEA, INDC(NDS)-0833, 2021). A site's number counts its element's sites in the structure's order.", "At Au1 the isomer shift comes out as −0.38 mm/s.", "At Au2 the isomer shift comes out as −0.22 mm/s.", "At Au3 the isomer shift comes out as +1.13 mm/s.", "At Au4 the isomer shift comes out as +1.07 mm/s.", "At Au5 the isomer shift comes out as −0.28 mm/s.", "By Löwdin's projections in the DFT code, Au2's d orbitals hold 9.73 electrons, and dxy + dx²−y² − (dxz + dyz)/2 − dz² is −0.06, with z along the axis of Vzz; Au3's d orbitals hold 9.69 electrons, and dxy + dx²−y² − (dxz + dyz)/2 − dz² is +0.07, with z along the axis of Vzz; Au4's d orbitals hold 9.70 electrons, and dxy + dx²−y² − (dxz + dyz)/2 − dz² is +0.07, with z along the axis of Vzz. These counts move charge from anions to cations, so they compare only between sites with like neighbours, and to about 0.03 electron. A positive imbalance makes Vzz more positive, but uneven p orbitals, which aren't counted, often outweigh it.", "The isomer shift is against a source in Pt, from the density at the nucleus by a straight line that is fitted to the measured shifts of 12 sites. It misses those by nearly a fifth of their range, so the shift isn't given as a value."]}, "run_times": {"this_property": ["r²SCAN single point with electric field gradients (13 atoms, 768 k-points): 3.9 min on 4 vCPUs (Intel Xeon).", "r²SCAN single point with electric field gradients on a coarser k-mesh as a check (13 atoms, 360 k-points): 1.9 min on 4 vCPUs (Intel Xeon).", "r²SCAN single point (13 atoms, 360 k-points): 47 s on 16 vCPUs (Intel Xeon).", "Together these used 36 vCPU-minutes."]}}